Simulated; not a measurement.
{"material": "amorphous SiO₂/largely crystalline HfO₂ with an oxide layer of 50% Al and 50% Ca", "family": "dipole layers between amorphous silica and largely crystalline hafnia", "design": {"dopant": "Ca", "codopant": "Al", "share": 50}, "added_cations_1e14_per_cm2": {"Al": 3.63, "Ca": 3.63}, "method": "Learned potentials made this structure. NEP89 quenched the two films, and PET-MAD relaxed them, and then, with every mass set to 25 u, melted the middle of the stack at 5000 K, held it at 3200 K for 4.5 ps, cooled it to 1400 K in 9 ps and then to 100 K, and relaxed it. r²SCAN at 500 eV (PAW, Γ point, dipole correction) then relaxed it for up to 12 steps, towards 0.12 eV/Å. Atoms tagged 0 stayed where the potentials put them, and those tagged 2 moved as one body. The undoped stacks' and crystalline oxides' values were calculated beforehand in the DFT code, with the same PAW files. A threshold shift is the vacuum step of a blank, which is the same stack with a layer of HfO₂, less this stack's.", "check_against_measurements": "This method missed its check: for six elements, differences between mean shifts were 0.32 V off, where 0.25 was allowed and predicting no change gives 0.44. That supports a large change's direction, and not its size. The other quantities are unchecked. Measured with Al alone, in other stacks: +40 mV for each 10¹⁴/cm² (Suarez-Segovia et al., IEEE Electron Device Letters), and +0.12 V for 0.56 nm of its oxide (Zheng et al., IEEE Transactions on Electron Devices, 2022). No measured shift was compared for Ca.", "limits": "There is no silicon channel, gate metal or fixed charge, and the layer was put at the interface by hand. The potentials have no explicit long-range electrostatics. PET-MAD's energies favour large dipoles more than r²SCAN's do, so it probably exaggerates differences between layers. The slab's free faces can set its gap. The melt's height is fixed by an assumed volume for each oxide, which the added thickness mostly repeats.", "note": "This is one small glass. Its step scatters from glass to glass by 0.6 to 1.2 V, depending on the layer, so only the mean of many is a prediction. A state's shares are as the DFT code divides it among the atoms, and another division would give other shares.", "zero_of_the_shifts": "The blank only adds HfO₂ to HfO₂, which should shift nothing, yet its vacuum step lies 0.26 ± 0.05 V from that of the stack with no layer, for an unknown cause. So the zero of these shifts is unsure by about that much, and those from the blank were mostly more negative than the measured ones.", "threshold_shift_of_all_cells_V": {"mean": -0.407, "standard_error": 0.08, "cells": 128, "mean_from_the_stack_with_no_layer": -0.143}, "r2SCAN": {"vacuum_step_hafnia_less_silica_eV": -0.895, "slab_gap_eV": 4.386, "highest_filled_state_shares": {"O": 0.94, "Si": 0.0, "Hf": 0.03, "Ca": 0.01, "Al": 0.01}, "lowest_empty_state_shares": {"O": 0.44, "Si": 0.0, "Hf": 0.55, "Ca": 0.01, "Al": 0.01}, "threshold_shift_V": -0.93, "largest_force_left_eV_per_angstrom": 0.11, "dopants": {"Al": {"effective_coordination_number": 4.13, "oxygen_bond_angstrom": 1.793, "share_of_its_oxygens_on_Si": 0.33, "share_of_its_oxygens_on_Hf": 0.6}, "Ca": {"effective_coordination_number": 4.96, "oxygen_bond_angstrom": 2.413, "share_of_its_oxygens_on_Si": 0.71, "share_of_its_oxygens_on_Hf": 0.29}}, "Si_O_Si_bridges": 43, "oxygens_on_one_Si": 10, "O_O_bonds": 0}, "structure_from_the_learned_potentials": {"cell_angstrom": [10.5, 10.5, 29.0], "elements": "O Si O O O O O O Si Si O O O Si O O O Si O O Si O O O Si Si O Si Si Si Si O O O O O O Si Si O Si O Si O O O O O Si Si O O O Si O O O Si O O Si O Si O O Si Si O O O O O Hf O O O Hf O O O O O O O O O Hf O Hf O O O O O O O Hf O O O O O Hf O Hf O O O Hf O Hf Hf Hf O O O Hf O Hf Hf O O O Hf Hf O Hf O Hf O O Hf O O O Hf O Hf Hf Hf O Hf O O O O Ca O Al Ca O O Ca Ca Al O O Al Al O O O", "tags": "110000110001111101010001101100011000100010010101110001001001010101101000212111222211222212122122111221111212222212121111211221222122111112122111111111111111111111", "positions_angstrom": [[0.293, 4.243, 12.234], [0.846, 1.089, 9.599], [7.84, 9.416, 5.962], [8.157, 5.403, 7.752], [1.144, 0.239, 6.209], [3.814, 4.537, 5.95], [6.354, 8.984, 10.655], [6.518, 0.971, 10.142], [5.002, 1.686, 6.485], [2.759, 5.348, 6.912], [5.724, 2.92, 5.739], [5.256, 4.318, 12.698], [4.192, 10.245, 9.638], [3.18, 9.997, 10.875], [8.132, 4.718, 12.658], [5.383, 7.732, 12.656], [7.448, 3.324, 9.26], [9.456, 5.07, 11.811], [1.737, 1.59, 8.331], [3.655, 0.339, 12.148], [8.158, 5.497, 6.124], [0.932, 2.723, 6.011], [3.029, 6.828, 6.331], [9.21, 4.947, 10.187], [9.662, 8.162, 12.039], [9.995, 9.21, 9.015], [9.811, 8.598, 10.48], [1.463, 3.16, 11.87], [6.322, 9.556, 6.528], [4.019, 7.942, 6.946], [8.679, 4.283, 8.802], [4.963, 5.569, 10.379], [10.054, 6.568, 12.185], [1.177, 5.092, 6.811], [6.14, 9.698, 8.146], [0.122, 8.522, 5.966], [2.55, 9.233, 16.145], [4.744, 5.787, 8.808], [5.435, 4.437, 6.193], [9.903, 0.354, 9.064], [3.748, 7.643, 12.552], [5.652, 0.36, 5.868], [0.051, 3.935, 6.589], [4.653, 10.225, 15.017], [9.838, 3.474, 7.984], [5.11, 2.988, 10.49], [8.956, 8.503, 8.002], [1.668, 10.462, 10.472], [3.806, 8.879, 15.195], [6.148, 2.382, 9.393], [4.578, 7.365, 8.383], [5.369, 8.294, 6.114], [9.338, 4.465, 5.635], [6.604, 8.734, 12.233], [8.583, 6.984, 5.724], [2.973, 9.179, 6.856], [0.739, 2.331, 10.627], [1.333, 9.26, 6.813], [5.412, 1.902, 8.03], [2.879, 3.904, 11.375], [9.041, 8.372, 6.38], [6.579, 10.094, 13.11], [1.845, 1.586, 6.711], [8.075, 8.131, 12.388], [5.596, 4.886, 7.755], [4.459, 4.292, 11.289], [5.797, 10.077, 9.637], [3.397, 1.702, 6.302], [0.155, 8.904, 13.054], [3.217, 5.222, 8.495], [0.969, 8.95, 8.37], [6.674, 5.241, 5.494], [6.475, 7.788, 23.079], [1.31, 9.349, 19.208], [10.431, 6.05, 23.452], [1.211, 6.292, 18.965], [8.143, 9.716, 17.845], [1.324, 2.545, 19.616], [2.373, 9.546, 23.5], [5.178, 9.538, 23.449], [2.692, 4.291, 21.676], [10.472, 4.302, 21.489], [4.151, 9.564, 19.841], [6.651, 5.988, 19.707], [2.374, 6.04, 23.494], [7.947, 0.792, 21.688], [6.473, 0.789, 23.076], [7.619, 9.542, 23.506], [0.26, 4.249, 19.292], [10.478, 0.793, 21.492], [6.516, 1.613, 14.878], [10.424, 2.553, 23.443], [2.697, 0.791, 21.684], [7.095, 1.315, 17.805], [5.228, 7.783, 21.491], [7.95, 7.796, 21.695], [2.957, 9.761, 18.076], [9.175, 4.187, 18.04], [4.188, 4.441, 17.814], [5.221, 4.288, 21.483], [2.367, 2.545, 23.494], [1.762, 0.91, 17.808], [5.638, 0.837, 19.409], [6.781, 4.038, 17.801], [2.884, 2.578, 18.034], [10.48, 7.807, 21.5], [1.618, 4.146, 17.751], [7.944, 4.297, 21.683], [3.812, 6.04, 21.966], [7.615, 2.542, 23.494], [9.062, 6.046, 21.979], [1.224, 4.294, 23.072], [2.781, 5.927, 17.683], [5.227, 0.784, 21.488], [2.309, 6.031, 15.798], [5.177, 6.034, 23.444], [5.3, 7.703, 19.316], [9.303, 2.404, 19.773], [10.458, 7.837, 19.416], [7.993, 5.916, 18.258], [5.172, 2.541, 23.442], [9.6, 0.485, 17.675], [4.357, 0.82, 17.886], [1.23, 7.796, 23.082], [1.224, 0.795, 23.077], [4.09, 6.023, 19.855], [3.813, 9.541, 21.971], [7.62, 6.039, 23.504], [9.057, 2.546, 21.969], [9.074, 7.768, 17.883], [10.429, 9.554, 23.463], [3.808, 2.542, 21.965], [3.787, 2.684, 16.071], [4.776, 7.644, 15.455], [6.58, 9.49, 19.124], [5.746, 2.777, 16.289], [7.2, 9.267, 15.966], [6.47, 4.29, 23.071], [0.233, 0.793, 19.28], [9.066, 9.546, 21.983], [2.698, 7.794, 21.688], [5.403, 4.317, 19.437], [6.616, 2.628, 19.87], [9.323, 6.048, 19.859], [3.022, 8.575, 13.755], [3.193, 8.387, 11.208], [1.216, 6.951, 13.998], [7.255, 6.503, 14.695], [6.378, 10.387, 14.864], [5.447, 1.59, 12.63], [1.804, 2.333, 13.183], [3.738, 7.789, 18.021], [1.769, 0.161, 13.542], [3.596, 4.557, 14.558], [6.787, 5.094, 13.767], [9.279, 9.584, 19.826], [6.489, 7.143, 17.537], [6.475, 7.543, 15.812], [7.946, 2.765, 18.619], [5.914, 4.255, 15.076], [3.131, 6.215, 12.87], [4.068, 2.594, 19.761]]}, "structure_after_r2SCAN": {"cell_angstrom": [10.5, 10.5, 29.0], "elements": "O Si O O O O O O Si Si O O O Si O O O Si O O Si O O O Si Si O Si Si Si Si O O O O O O Si Si O Si O Si O O O O O Si Si O O O Si O O O Si O O Si O Si O O Si Si O O O O O Hf O O O Hf O O O O O O O O O Hf O Hf O O O O O O O Hf O O O O O Hf O Hf O O O Hf O Hf Hf Hf O O O Hf O Hf Hf O O O Hf Hf O Hf O Hf O O Hf O O O Hf O Hf Hf Hf O Hf O O O O Ca O Al Ca O O Ca Ca Al O O Al Al O O O", "tags": "110000110001111101010001101100011000100010010101110001001001010101101000212111222211222212122122111221111212222212121111211221222122111112122111111111111111111111", "positions_angstrom": [[0.221, 4.202, 12.235], [0.837, 1.076, 9.587], [7.84, 9.416, 5.962], [8.157, 5.403, 7.752], [1.144, 0.239, 6.209], [3.814, 4.537, 5.95], [6.317, 8.94, 10.598], [6.515, 0.971, 10.149], [5.002, 1.686, 6.485], [2.759, 5.348, 6.912], [5.724, 2.92, 5.739], [5.166, 4.205, 12.613], [4.185, 10.296, 9.644], [3.154, 9.971, 10.853], [8.026, 4.601, 12.603], [5.324, 7.583, 12.536], [7.448, 3.324, 9.26], [9.371, 5.024, 11.816], [1.737, 1.59, 8.331], [3.601, 0.288, 12.155], [8.158, 5.497, 6.124], [0.932, 2.723, 6.011], [3.029, 6.828, 6.331], [9.197, 4.949, 10.179], [9.607, 8.134, 12.03], [9.995, 9.21, 9.015], [9.787, 8.578, 10.471], [1.41, 3.162, 11.813], [6.322, 9.556, 6.528], [4.019, 7.942, 6.946], [8.679, 4.283, 8.802], [4.954, 5.56, 10.372], [9.954, 6.524, 12.195], [1.177, 5.092, 6.811], [6.14, 9.698, 8.146], [0.122, 8.522, 5.966], [2.291, 8.908, 15.941], [4.744, 5.787, 8.808], [5.435, 4.437, 6.193], [9.903, 0.354, 9.064], [3.684, 7.526, 12.397], [5.652, 0.36, 5.868], [0.051, 3.935, 6.589], [4.445, 10.013, 15.033], [9.838, 3.474, 7.984], [5.049, 2.981, 10.405], [8.956, 8.503, 8.002], [1.656, 10.451, 10.441], [3.631, 8.64, 15.072], [6.148, 2.38, 9.382], [4.578, 7.365, 8.383], [5.369, 8.294, 6.114], [9.338, 4.465, 5.635], [6.522, 8.631, 12.169], [8.583, 6.984, 5.724], [2.973, 9.179, 6.856], [0.671, 2.305, 10.618], [1.333, 9.26, 6.813], [5.412, 1.902, 8.03], [2.798, 3.877, 11.232], [9.041, 8.372, 6.38], [6.392, 9.968, 13.058], [1.845, 1.586, 6.711], [8.014, 8.101, 12.357], [5.596, 4.886, 7.755], [4.377, 4.267, 11.211], [5.782, 10.082, 9.63], [3.397, 1.702, 6.302], [0.103, 8.87, 13.04], [3.217, 5.222, 8.495], [0.969, 8.95, 8.37], [6.674, 5.241, 5.494], [6.173, 7.444, 22.88], [1.008, 9.003, 19.009], [10.129, 5.705, 23.254], [0.931, 5.96, 18.767], [7.864, 9.375, 17.709], [1.021, 2.205, 19.402], [2.071, 9.201, 23.301], [4.876, 9.193, 23.25], [2.39, 3.946, 21.477], [10.17, 3.957, 21.29], [3.84, 9.22, 19.648], [6.361, 5.661, 19.516], [2.072, 5.696, 23.295], [7.646, 0.447, 21.489], [6.172, 0.444, 22.877], [7.318, 9.198, 23.306], [-0.032, 3.921, 19.09], [10.177, 0.448, 21.293], [6.28, 1.441, 14.766], [10.122, 2.209, 23.244], [2.396, 0.446, 21.486], [6.776, 0.988, 17.628], [4.927, 7.438, 21.292], [7.648, 7.451, 21.496], [2.656, 9.413, 17.904], [8.906, 3.854, 17.832], [3.957, 4.044, 17.595], [4.919, 3.943, 21.284], [2.066, 2.2, 23.296], [1.448, 0.555, 17.605], [5.334, 0.522, 19.22], [6.521, 3.736, 17.641], [2.576, 2.217, 17.844], [10.178, 7.462, 21.301], [1.355, 3.825, 17.573], [7.642, 3.952, 21.484], [3.51, 5.695, 21.767], [7.313, 2.198, 23.295], [8.76, 5.701, 21.78], [0.922, 3.95, 22.873], [2.541, 5.565, 17.53], [4.925, 0.44, 21.289], [2.127, 5.726, 15.644], [4.875, 5.689, 23.246], [5.018, 7.387, 19.128], [9.003, 2.068, 19.576], [10.177, 7.485, 19.221], [7.708, 5.59, 18.065], [4.871, 2.196, 23.242], [9.282, 0.18, 17.492], [4.021, 0.495, 17.725], [0.928, 7.451, 22.884], [0.923, 0.45, 22.878], [3.787, 5.666, 19.628], [3.512, 9.197, 21.772], [7.318, 5.694, 23.304], [8.756, 2.201, 21.77], [8.818, 7.434, 17.678], [10.128, 9.209, 23.264], [3.506, 2.197, 21.766], [3.458, 2.347, 15.843], [4.582, 7.393, 15.287], [6.279, 9.178, 18.972], [5.41, 2.571, 16.155], [6.972, 9.008, 15.815], [6.168, 3.945, 22.872], [-0.074, 0.453, 19.082], [8.764, 9.201, 21.784], [2.396, 7.449, 21.488], [5.128, 3.984, 19.262], [6.331, 2.302, 19.684], [9.031, 5.705, 19.654], [2.944, 8.457, 13.579], [3.194, 8.347, 11.072], [1.155, 6.899, 13.943], [7.092, 6.238, 14.653], [6.157, 10.215, 14.802], [5.441, 1.529, 12.53], [1.862, 2.405, 13.146], [3.466, 7.457, 17.826], [1.837, 0.181, 13.649], [3.256, 4.205, 14.333], [6.603, 4.883, 13.691], [8.982, 9.239, 19.627], [6.23, 6.896, 17.397], [6.262, 7.308, 15.681], [7.658, 2.426, 18.42], [5.64, 4.04, 14.965], [3.044, 6.103, 12.678], [3.768, 2.263, 19.573]]}, "run_times": ["melt and quench of 2 cells with the learned potential PET-MAD, 64 runs (162 atoms): 1,917 to 4,628 s each on 4 vCPUs (AMD EPYC, Intel Xeon).", "r²SCAN relaxation, 128 runs (162 atoms): 103 to 1,247 s each on 16 vCPUs (AMD EPYC, Intel Xeon).", "HSE06 single point, 4 runs (162 atoms): 404 to 486 s each on 16 vCPUs (AMD EPYC)."]}